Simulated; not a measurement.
{"formula": "RbMoO3(IO3)", "space_group": "Pna2_1", "property": "point defect", "of": {"defect": "interstitial H"}, "method": {"name": "HSE06 supercell at one k-point, with the atoms held where r²SCAN left them after a search in PBEsol, and corrected for its size", "program": "VASP 6.6.1, with our DFT code for the band gap and the permittivities, and pydefect 0.10.1 for the correction"}, "notes": ["Charges from +1 to −3 were calculated, in a supercell of 72 atoms whose images lie 10.7 Å apart. There, at one mean-value k-point, away from Γ, VASP relaxed 18 defect structures with PBEsol, and then, with r²SCAN, the best at each charge that the defect held. A relaxation stops, often at its first step in the second functional, once it is predicted to gain under 4 meV more in the first or 8 meV in the second, and that gain is counted. One that runs out of steps may have up to 50 meV left. The size correction (after Kumagai and Oba) uses a static permittivity of 9 to 22 by axis.", "Only its likeliest places were calculated, so a lower one may have been missed. Only the nearest neighbours are listed, so longer bonds may be left out.", "In such a compound of Mo, HSE06's gap may be too wide as well as too narrow, and the levels' depths err with it.", "The remaining notes are on the crystal's structure and ground state.", "The gap in r²SCAN is typically 20 to 30% too narrow, by our tests."], "caution": "Some of these results are doubtful; see the notes after them.", "values": {"host_band_gap_eV": 3.76, "stable_charges": null, "transition_levels": [{"charges": "+1/0", "above_valence_band_eV": 2.67, "below_conduction_band_eV": 1.09}]}, "structure": {"cell": {"a": 7.744, "b": 10.315, "c": 7.38}, "sites": [["Rb", "4a", 0.0198, 0.1193, 0], ["Mo", "4a", 0.0073, 0.4697, 0.2326], ["I", "4a", 0.2219, 0.7407, 0.0678], ["O", "4a", 0.0611, 0.5183, 0.9744], ["O", "4a", 0.0717, 0.1556, 0.5623], ["O", "4a", 0.1319, 0.6516, 0.6687], ["O", "4a", 0.1359, 0.6596, 0.2705], ["O", "4a", 0.2016, 0.3916, 0.2653], ["O", "4a", 0.2193, 0.39, 0.684]], "relaxed_in": "r²SCAN", "starting_structure": "a measured one from the Crystallography Open Database"}, "ground_state": {"method": "r²SCAN", "program": "our DFT code", "energy_above_hull_meV_per_atom": 0, "magnetic_order": "none"}, "notes_on_the_results": {"notes": ["VASP then ran HSE06 on five of the defect's structures and on the perfect cell, with the atoms held. Those are the states that were stable in r²SCAN or might become so, and the hybrid hasn't tested any other charge. The valence-band top is the perfect cell's highest level, moved by r²SCAN's step from its k-point to the true top, and the gap of 3.8 eV is HSE06's by our DFT code. These values leave out spin–orbit coupling, which hardly changes the ground state's gap.", "The study in r²SCAN has these doubts. The closed shell at a charge of −1 came out unstable beside a stable open one, from whose structure it wasn't started. So a lower form or spin of it may have been missed, and its energy and levels aren't settled. A charge more negative than −1 would be unusual for this defect, and isn't counted. Its last electrons may be trapped on the host's atoms beside it. Whether a charge more negative than −1 is stable isn't known, since that turns on an energy that this method can't give. The hybrid ran only on its structures, so a level beside a charge of −1 and −2 isn't settled here either.", "As the Fermi level rises through the gap, the defect's charge seems to go from +1 to 0, then −2. (+1/0) lies 2.67 eV above the valence-band top and 1.09 eV below the conduction-band bottom. (0/−2) isn't settled, and came out 3.61 eV above the valence-band top and 0.14 eV below the conduction-band bottom. It takes more than one electron at once (negative U), and there the charge −1 lies 0.75 eV higher.", "Counting from the valence-band top, the study from r²SCAN's energies, in the same gap, has (+1/0) at 2.70 eV; (0/−2) at 3.56 eV. Not all of that study's levels are settled.", "At a charge of +1, it has 1 O at 0.99 Å. At a charge of 0, with one unpaired electron and 77% of the atoms' spin on one Mo, it has 1 O at 0.97 Å. At a charge of −2, with one unpaired electron and 78% of the atoms' spin on one Mo, it has 1 O at 0.98 Å, and 2 O atoms have moved 0.7 to 0.8 Å off their sites.", "At a charge of 0, HSE06 leaves a force of 0.8 eV/Å, net of any in the perfect cell, on an atom, so that state might gain up to some tenths of an eV by relaxing.", "That near the conduction-band bottom, and at so high a charge, (0/−2) may not lie in the gap at all, given the error of the correction for the cell's size."], "on_the_method": {"known_error": "This sort of defect wasn't checked systematically, but donors' levels deeper than 0.1 eV were 0.3 eV from measured ones on average, and anion vacancies' 0.5 eV."}}, "run_times": {"this_property": ["Our DFT code, r²SCAN single point (36 atoms, 3×3×3 k-mesh): 49 s on 4 vCPUs (Intel Xeon).", "Our DFT code, HSE06 single point with band energies (36 atoms, 3×3×3 k-mesh, bands at 2 k-points): 3.5 min on 32 vCPUs (Intel Xeon).", "Our DFT code, r²SCAN single point with band energies (36 atoms, 32 k-points, bands at 4 k-points): 21 s on 16 vCPUs (Intel Xeon).", "Our DFT code, r²SCAN DFPT Γ-point phonons, permittivity and Born charges with their ground state (36 atoms, 36 k-points, further k-points of its own for the field's response): 7.3 min on 16 vCPUs (Intel Xeon).", "pydefect, finite-size charge corrections, 24 runs: 2 to 3 s each on 4 vCPUs, summing to 52 s.", "Its runs, timed or not, include those on the perfect crystal, and the semilocal search for the defect's structures."]}}